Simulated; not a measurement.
{"formula": "Ra2NiN2", "space_group": "I4/mmm", "property": "electric field gradients and quadrupole couplings", "method": {"name": "r²SCAN", "program": "our DFT code", "known_error": "In our tests on 74 crystals, none a known magnet or with a U, 83 quadrupole couplings lay typically 10% from the measured ones, but small ones can be far off, and in four salts with nearly degenerate d orbitals Fe's Mössbauer splittings were mostly 1.6 to 3 times too large."}, "notes": ["The gradients are for atoms at rest. Vzz is the tensor's principal value of largest size. A coupling is the size of eQVzz/h, for the isotope's tabulated quadrupole moment Q (Stone, IAEA, INDC(NDS)-0833, 2021).", "The gradient at Ni is less sure than the known error says. In our repeats of gradients over 0.3 × 10²¹ V/m² that passed our other checks, our DFT code's and VASP's sizes differed by over a quarter at 17 of 48 sites of Ni and 12 of 44 of Ir, against 4% of all others.", "We haven't compared a gradient at Ra with measurement, so the known error doesn't cover it.", "The gradients are those of the magnetic state, whose order, uneven filling of the orbitals or slight distortion can give a site a gradient or an asymmetry that the structure's symmetry forbids. Where it makes a site's atoms differ, the largest is given. An NQR line leaves out the hyperfine field of that order, which would split it.", "The values leave out spin–orbit coupling.", "The remaining notes are on the crystal's structure and ground state.", "Nearly all the compounds of Ra from which the hull is built are copies of like elements' compounds, so a missing competing phase is likelier than usual.", "r²SCAN can choose the wrong magnetic order, or give one to a crystal that really has none."], "caution": "The crystal's structure or ground state is in some doubt; see the notes after the results.", "structure": {"cell": {"a": 4.208, "c": 13.129}, "sites": [["Ra", "4e", 0, 0, 0.3544], ["Ni", "2a", 0, 0, 0], ["N", "4e", 0, 0, 0.1325]], "relaxed_in": "r²SCAN", "starting_structure": "a calculated one, made by putting other elements into a structure from the Materials Project or the Crystallography Open Database, with its cell estimated from like compounds, by learned potentials and a fit to DFT's volumes"}, "values": {"sites": {"Ra": {"Vzz_1e21_V_per_m2": 27.5, "asymmetry": 0.07}, "Ni": {"Vzz_1e21_V_per_m2": -2.89, "asymmetry": 0.01, "isotope": "61Ni", "quadrupole_coupling_size_MHz": 11.3, "highest_NQR_line_MHz": 5.65}, "N": {"Vzz_1e21_V_per_m2": -2.93, "asymmetry": 0.01, "Vzz_axis": "along c (towards a neighbouring Ni)", "isotope": "14N", "quadrupole_coupling_size_MHz": 1.45, "highest_NQR_line_MHz": 1.09}}}, "ground_state": {"method": "r²SCAN", "program": "our DFT code", "energy_above_hull_meV_per_atom": 0, "magnetic_order": "antiferromagnetic", "kind_of_order_is_decided_in_this_method": false}, "notes_on_the_results": {"notes": ["By Löwdin's projections, N's p orbital along the axis of Vzz holds 1.48 electrons, and the two across it 1.37 each on average. These counts move charge from anions to cations, so they compare only between sites with like neighbours, and to about 0.03 electron. In our tests an imbalance of under 0.2 electron followed the gradient poorly.", "The remaining notes are on the crystal's structure and ground state.", "The magnetic order is undecided, since the states that were compared may fill their orbitals differently.", "Without a U, the gap in r²SCAN of a compound with moments on an open d shell can be several times too narrow."]}, "run_times": {"this_property": ["Our DFT code, r²SCAN single point with electric field gradients (10 atoms, 200 k-points, spin-polarised): 11 s on 16 vCPUs (AMD EPYC).", "Our DFT code, r²SCAN single point (10 atoms, 200 k-points, spin-polarised): 26 s on 16 vCPUs (Intel Xeon).", "Together these used 9.9 vCPU-minutes."]}}